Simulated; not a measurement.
{"formula": "Rb3TlF6", "space_group": "I4/mmm", "property": "surface energy and band edges", "of": {"face": "(3 1 0)", "termination": "half a plane of Rb, with F at 0.41 Å beneath it as cut"}, "method": {"name": "r²SCAN on a slab", "program": "dft"}, "notes": ["The cut leaves half of one plane on each side, and a face that ends in a whole plane can have very different values.", "The cut breaks 19.0 Rb–F (2.75 to 3.64 Å) and 1.9 Tl–F (2.13 Å) bonds per nm², for the two new faces together.", "The slab is bare and stoichiometric. A learned potential (PET-OMat) chose its cut and starting positions, from which r²SCAN relaxed it, with its middle held.", "The values leave out spin–orbit coupling.", "The remaining notes are on the crystal's structure and ground state.", "A real form can lie above another if it is made at high pressure or temperature. DFT can also misrank two forms, as r²SCAN puts rutile above anatase, and hcp Co above bcc.", "The gap of a halide in r²SCAN is typically 25 to 35% too narrow, by our tests."], "caution": "Some of these results are doubtful; see the notes after them.", "values": {"surface_energy_J_per_m2": null, "ionisation_energy_eV": null, "electron_affinity_eV": null}, "structure": {"cell": {"a": 6.819, "c": 9.742}, "sites": [["Rb", "2a", 0, 0, 0], ["Rb", "4d", 0, 0.5, 0.25], ["Tl", "2b", 0, 0, 0.5], ["F", "4e", 0, 0, 0.269], ["F", "8j", 0.1876, 0.5, 0]], "relaxed_in": "r²SCAN", "starting_structure": "a calculated one from the Materials Project", "slab": {"atoms": 80, "thickness_A": 17.3, "surface_cell": {"a": 9.74, "b": 11.83, "gamma": 114.3}}}, "ground_state": {"method": "r²SCAN", "program": "dft", "energy_above_hull_meV_per_atom": 103, "magnetic_order": "none"}, "notes_on_the_results": {"notes": ["More than 3.5 Å below the face, neighbouring atoms move 1.7 Å against each other as the slab relaxes, so it may no longer be a piece of this crystal. The relaxed slab lies lower in energy than the crystal. So its figures are unreliable, and none is given as a value.", "The remaining notes are on the crystal's structure and ground state.", "The crystal lies 103 meV per atom above another structure of this formula, one built by analogy with a form of Rb₃TlCl₆, in space group P2_1/c."], "on_the_method": {"known_error": "None applies, since it gives no value."}}, "run_times": {"this_property": ["The learned potential PET-OMat, first guess at the structure, which DFT may not use (10 atoms): 8 s on 4 vCPUs (Intel Xeon).", "The learned potential PET-OMat, screening and relaxations of candidate slabs, 4 runs (at most 128 atoms): from 1.9 min (1 face) to 10 min (12 faces) on 16 vCPUs, summing to 18 min.", "r²SCAN relaxation in a fixed cell, 7 runs (cell with vacuum): from 11 s (30 atoms, 9 k-points, 7 steps) to 2.0 min (80 atoms, 4 k-points, 16 steps) on 16 vCPUs, summing to 7.2 min.", "r²SCAN single point, 9 runs: from 34 s (50 atoms, 9 k-points, cell with vacuum) to 3.2 min (80 atoms, 32 k-points, cell with vacuum) on 16 vCPUs, summing to 11 min.", "r²SCAN single point, 6 runs: from 10 s (10 atoms, 45 k-points) to 65 s (30 atoms, 9 k-points, cell with vacuum) on 4 vCPUs (Intel Xeon), summing to 2.8 min.", "r²SCAN single point with band energies, 3 runs (cell with vacuum): from 43 s (50 atoms, 9 k-points, bands at 13 k-points) to 2.0 min (80 atoms, 6 k-points, bands at 14 k-points) on 16 vCPUs (Intel Xeon), summing to 3.7 min.", "r²SCAN single point with band energies (10 atoms, 3×3×3 k-mesh, bands at 1 k-point): 6 s on 4 vCPUs (Intel Xeon).", "HSE06 single point with band energies (10 atoms, 3×3×3 k-mesh, bands at 2 k-points): 10 s on 16 vCPUs (Intel Xeon).", "Together these used 11 vCPU-hours.", "These runs were for 5 cuts of its faces together."]}}